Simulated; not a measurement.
{"material": "amorphous Sc₀.₅Si₀.₅O₁.₅N₀.₁₇ on 4H-SiC", "family": "amorphous insulators on GaN and silicon carbide", "design": {"channel": "4H-SiC", "host": "Sc", "guest": "Si", "share": 0.5, "nitrogen": 0.1}, "what": "one periodic stack of amorphous Sc₀.₅Si₀.₅O₁.₅N₀.₁₇ and 4H-SiC(0001), with two interfaces", "formula": "Sc20C120H24N8O70Si140", "method": "Quenched from the melt with the learned potential PET-MAD, and partly relaxed in r²SCAN with the channel's inner planes held. The barriers use this stack's line-up, HSE06 edges for the channel, and dielectric-dependent PBE0 edges for the vibrating glass. The channel is two mirrored halves, whose backs are capped with hydrogen and face each other across a gap.", "check_against_measurements": {"summary": "Barriers for holes were compared with 18 photoemission values from three groups, mostly of simple oxides on GaN. A change of insulator within one group's values was 0.63 eV off, against 1.03 eV for predicting no change, but among the metal oxides alone it was hardly better than predicting no change. Barriers for electrons failed the same check (1.6 eV off, no better than no change), and oxynitrides, the interface's own dipole and the other properties are unchecked.", "properties": {"barrier for holes": {"bar": "missed, with an error in a change of 0.63 eV, where 0.5 was allowed and predicting no change gives 1.03", "least_change_taken_as_resolved": "0.65 eV"}}, "failed": {"barrier for electrons": "an error in a change of 1.63 eV, against a bar of 0.50 and 1.60 for predicting no change"}}, "known_limit": "Against 12 measured cases on GaN and SiC, ten of this method's conduction edges were within about 0.8 eV, as often high as low. MgO's was about 3 eV too low, and that of an oxide of Al and Ti 1.5 eV too high. So a change in the barrier for electrons between insulators was no better than predicting none.", "caveats": ["By our own rule, a cell is partly crystallised if its cations' strongest Bragg peak is over half a perfect crystal's. Glassy ones have 0.15 to 0.4 of it, and some lie between.", "The hybrid's gaps of these glasses can miss those of real films by about 2 eV either way. Silica's is 9.9 eV against a measured 8.9 (Afanas'ev and Stesmans, 2000), and MgO's barriers on GaN are 2.3 eV for holes and 0.1 for electrons, against a measured 1.2 and 2.8 (Supardan and colleagues, 2019)."], "against_photoemission": "This very pair wasn't compared. In the check's SiO₂ on 4H-SiC, the insulator's conduction edge over the channel's valence edge is 0.13 eV above one group's measured value, and the barrier for holes is 0.88 eV above one group's measured value. Nitrogen moves the valence edge, and this design may miss by another amount.", "quench_ps": 13.8, "partly_crystallised": false, "strongest_bragg_peak_of_the_cations": 0.204, "barriers_ev": {"electrons": 1.791, "holes": 1.656}, "r2scan_gap_at_one_k_point_ev": 0.127, "largest_force_left_ev_angstrom": 0.061, "structure_from_learned_potential": {"lattice_angstrom": [[9.228, 5.328, 0.0], [-9.228, 5.328, 0.0], [0.0, 0.0, 46.769]], "sites_fractional": [["Si", 0.9905, 0.4957, 0.5872], ["Si", 0.1657, 0.8345, 0.5789], ["Si", 0.9949, 0.0022, 0.5864], ["Si", 0.1594, 0.3311, 0.5853], ["Si", 0.3344, 0.6665, 0.5872], ["Si", 0.3274, 0.1663, 0.5876], ["Si", 0.4963, 0.4977, 0.578], ["Si", 0.6658, 0.8386, 0.5847], ["Si", 0.4991, 0.0074, 0.5892], ["Si", 0.663, 0.3395, 0.5847], ["Si", 0.8288, 0.6679, 0.5855], ["Si", 0.8326, 0.1717, 0.5869], ["C", 0.1646, 0.665, 0.5743], ["C", 0.3317, 0.002, 0.5727], ["C", 0.1625, 0.1648, 0.573], ["C", 0.3303, 0.5001, 0.5721], ["C", 0.4972, 0.8369, 0.5741], ["C", 0.492, 0.3295, 0.571], ["C", 0.6636, 0.6675, 0.5717], ["C", 0.8318, 0.0032, 0.5718], ["C", 0.6639, 0.1701, 0.5733], ["C", 0.8325, 0.5053, 0.5719], ["C", 0.9972, 0.8344, 0.5727], ["C", 0.9974, 0.3366, 0.5715], ["Si", 0.1663, 0.6656, 0.5321], ["Si", 0.3339, 0.001, 0.5319], ["Si", 0.1653, 0.1659, 0.5325], ["Si", 0.3324, 0.5001, 0.5313], ["Si", 0.4997, 0.835, 0.5329], ["Si", 0.4983, 0.3319, 0.531], ["Si", 0.6665, 0.6668, 0.5311], ["Si", 0.8335, 0.0018, 0.5321], ["Si", 0.6666, 0.1669, 0.5329], ["Si", 0.8336, 0.5006, 0.532], ["Si", 0.9994, 0.8336, 0.5315], ["Si", 0.9985, 0.3333, 0.5321], ["C", 0.1667, 0.5, 0.5188], ["C", 0.3333, 0.8333, 0.5188], ["C", 0.1667, 1.0, 0.5188], ["C", 0.3333, 0.3333, 0.5188], ["C", 0.5, 0.6667, 0.5188], ["C", 0.5, 0.1667, 0.5188], ["C", 0.6667, 0.5, 0.5188], ["C", 0.8333, 0.8333, 0.5188], ["C", 0.6667, 1.0, 0.5188], ["C", 0.8333, 0.3333, 0.5188], ["C", 0.0, 0.6667, 0.5188], ["C", 0.0, 0.1667, 0.5188], ["Si", 0.1667, 0.5, 0.4783], ["Si", 0.3333, 0.8333, 0.4783], ["Si", 0.1667, 1.0, 0.4783], ["Si", 0.3333, 0.3333, 0.4783], ["Si", 0.5, 0.6667, 0.4783], ["Si", 0.5, 0.1667, 0.4783], ["Si", 0.6667, 0.5, 0.4783], ["Si", 0.8333, 0.8333, 0.4783], ["Si", 0.6667, 1.0, 0.4783], ["Si", 0.8333, 0.3333, 0.4783], ["Si", 0.0, 0.6667, 0.4783], ["Si", 0.0, 0.1667, 0.4783], ["C", 0.1667, 0.6667, 0.4648], ["C", 0.3333, 0.0, 0.4648], ["C", 0.1667, 0.1667, 0.4648], ["C", 0.3333, 0.5, 0.4648], ["C", 0.5, 0.8333, 0.4648], ["C", 0.5, 0.3333, 0.4648], ["C", 0.6667, 0.6667, 0.4648], ["C", 0.8333, 0.0, 0.4648], ["C", 0.6667, 0.1667, 0.4648], ["C", 0.8333, 0.5, 0.4648], ["C", 0.0, 0.8333, 0.4648], ["C", 0.0, 0.3333, 0.4648], ["Si", 0.1667, 0.6667, 0.4244], ["Si", 0.3333, 0.0, 0.4244], ["Si", 0.1667, 0.1667, 0.4244], ["Si", 0.3333, 0.5, 0.4244], ["Si", 0.5, 0.8333, 0.4244], ["Si", 0.5, 0.3333, 0.4244], ["Si", 0.6667, 0.6667, 0.4244], ["Si", 0.8333, 0.0, 0.4244], ["Si", 0.6667, 0.1667, 0.4244], ["Si", 0.8333, 0.5, 0.4244], ["Si", 0.0, 0.8333, 0.4244], ["Si", 0.0, 0.3333, 0.4244], ["C", 1.0, 0.5, 0.4111], ["C", 0.1667, 0.8333, 0.4111], ["C", 0.0, 0.0, 0.4111], ["C", 0.1667, 0.3333, 0.4111], ["C", 0.3333, 0.6667, 0.4111], ["C", 0.3333, 0.1667, 0.4111], ["C", 0.5, 0.5, 0.4111], ["C", 0.6667, 0.8333, 0.4111], ["C", 0.5, 1.0, 0.4111], ["C", 0.6667, 0.3333, 0.4111], ["C", 0.8333, 0.6667, 0.4111], ["C", 0.8333, 0.1667, 0.4111], ["Si", 1.0, 0.5, 0.3706], ["Si", 0.1667, 0.8333, 0.3706], ["Si", 0.0, 0.0, 0.3706], ["Si", 0.1667, 0.3333, 0.3706], ["Si", 0.3333, 0.6667, 0.3706], ["Si", 0.3333, 0.1667, 0.3706], ["Si", 0.5, 0.5, 0.3706], ["Si", 0.6667, 0.8333, 0.3706], ["Si", 0.5, 1.0, 0.3706], ["Si", 0.6667, 0.3333, 0.3706], ["Si", 0.8333, 0.6667, 0.3706], ["Si", 0.8333, 0.1667, 0.3706], ["C", 0.1667, 0.6667, 0.3571], ["C", 0.3333, 0.0, 0.3571], ["C", 0.1667, 0.1667, 0.3571], ["C", 0.3333, 0.5, 0.3571], ["C", 0.5, 0.8333, 0.3571], ["C", 0.5, 0.3333, 0.3571], ["C", 0.6667, 0.6667, 0.3571], ["C", 0.8333, 0.0, 0.3571], ["C", 0.6667, 0.1667, 0.3571], ["C", 0.8333, 0.5, 0.3571], ["C", 0.0, 0.8333, 0.3571], ["C", 0.0, 0.3333, 0.3571], ["H", 0.1667, 0.6667, 0.3342], ["H", 0.3333, 0.0, 0.3342], ["H", 0.1667, 0.1667, 0.3342], ["H", 0.3333, 0.5, 0.3342], ["H", 0.5, 0.8333, 0.3342], ["H", 0.5, 0.3333, 0.3342], ["H", 0.6667, 0.6667, 0.3342], ["H", 0.8333, 0.0, 0.3342], ["H", 0.6667, 0.1667, 0.3342], ["H", 0.8333, 0.5, 0.3342], ["H", 0.0, 0.8333, 0.3342], ["H", 0.0, 0.3333, 0.3342], ["Si", 0.0022, 0.5023, 0.9991], ["Si", 0.1668, 0.8328, 0.9997], ["Si", 0.0018, 0.004, 0.0001], ["Si", 0.168, 0.3339, 0.9999], ["Si", 0.3449, 0.6718, 0.997], ["Si", 0.3297, 0.1678, 0.9992], ["Si", 0.5017, 0.4974, 0.9998], ["Si", 0.67, 0.8366, 0.0], ["Si", 0.5014, 0.0055, 0.0006], ["Si", 0.667, 0.3356, 0.9987], ["Si", 0.8348, 0.667, 0.9992], ["Si", 0.8344, 0.1682, 0.9991], ["C", 0.1726, 0.6671, 0.0121], ["C", 0.3324, 0.0007, 0.0131], ["C", 0.1666, 0.1686, 0.0147], ["C", 0.3359, 0.5026, 0.0122], ["C", 0.5031, 0.8376, 0.0129], ["C", 0.5002, 0.3314, 0.0133], ["C", 0.6691, 0.6678, 0.0128], ["C", 0.8347, 0.0023, 0.0132], ["C", 0.669, 0.1703, 0.0132], ["C", 0.8345, 0.5013, 0.0128], ["C", 0.9994, 0.8339, 0.0129], ["C", 0.0009, 0.3356, 0.0124], ["Si", 0.1684, 0.6665, 0.0531], ["Si", 0.3329, 0.0002, 0.0536], ["Si", 0.1669, 0.167, 0.0541], ["Si", 0.3335, 0.5006, 0.0532], ["Si", 0.5, 0.8338, 0.0535], ["Si", 0.5, 0.3326, 0.0535], ["Si", 0.6676, 0.6669, 0.0535], ["Si", 0.8336, 0.0005, 0.0537], ["Si", 0.6671, 0.1676, 0.0536], ["Si", 0.8333, 0.5002, 0.0535], ["Si", 0.9996, 0.8333, 0.0535], ["Si", 0.0001, 0.3339, 0.0533], ["C", 0.1667, 0.5, 0.0672], ["C", 0.3333, 0.8333, 0.0672], ["C", 0.1667, 1.0, 0.0672], ["C", 0.3333, 0.3333, 0.0672], ["C", 0.5, 0.6667, 0.0672], ["C", 0.5, 0.1667, 0.0672], ["C", 0.6667, 0.5, 0.0672], ["C", 0.8333, 0.8333, 0.0672], ["C", 0.6667, 1.0, 0.0672], ["C", 0.8333, 0.3333, 0.0672], ["C", 0.0, 0.6667, 0.0672], ["C", 0.0, 0.1667, 0.0672], ["Si", 0.1667, 0.5, 0.1077], ["Si", 0.3333, 0.8333, 0.1077], ["Si", 0.1667, 1.0, 0.1077], ["Si", 0.3333, 0.3333, 0.1077], ["Si", 0.5, 0.6667, 0.1077], ["Si", 0.5, 0.1667, 0.1077], ["Si", 0.6667, 0.5, 0.1077], ["Si", 0.8333, 0.8333, 0.1077], ["Si", 0.6667, 1.0, 0.1077], ["Si", 0.8333, 0.3333, 0.1077], ["Si", 0.0, 0.6667, 0.1077], ["Si", 0.0, 0.1667, 0.1077], ["C", 0.1667, 0.6667, 0.1212], ["C", 0.3333, 0.0, 0.1212], ["C", 0.1667, 0.1667, 0.1212], ["C", 0.3333, 0.5, 0.1212], ["C", 0.5, 0.8333, 0.1212], ["C", 0.5, 0.3333, 0.1212], ["C", 0.6667, 0.6667, 0.1212], ["C", 0.8333, 0.0, 0.1212], ["C", 0.6667, 0.1667, 0.1212], ["C", 0.8333, 0.5, 0.1212], ["C", 0.0, 0.8333, 0.1212], ["C", 0.0, 0.3333, 0.1212], ["Si", 0.1667, 0.6667, 0.1615], ["Si", 0.3333, 0.0, 0.1615], ["Si", 0.1667, 0.1667, 0.1615], ["Si", 0.3333, 0.5, 0.1615], ["Si", 0.5, 0.8333, 0.1615], ["Si", 0.5, 0.3333, 0.1615], ["Si", 0.6667, 0.6667, 0.1615], ["Si", 0.8333, 0.0, 0.1615], ["Si", 0.6667, 0.1667, 0.1615], ["Si", 0.8333, 0.5, 0.1615], ["Si", 0.0, 0.8333, 0.1615], ["Si", 0.0, 0.3333, 0.1615], ["C", 1.0, 0.5, 0.1749], ["C", 0.1667, 0.8333, 0.1749], ["C", 0.0, 0.0, 0.1749], ["C", 0.1667, 0.3333, 0.1749], ["C", 0.3333, 0.6667, 0.1749], ["C", 0.3333, 0.1667, 0.1749], ["C", 0.5, 0.5, 0.1749], ["C", 0.6667, 0.8333, 0.1749], ["C", 0.5, 1.0, 0.1749], ["C", 0.6667, 0.3333, 0.1749], ["C", 0.8333, 0.6667, 0.1749], ["C", 0.8333, 0.1667, 0.1749], ["Si", 1.0, 0.5, 0.2153], ["Si", 0.1667, 0.8333, 0.2153], ["Si", 0.0, 0.0, 0.2153], ["Si", 0.1667, 0.3333, 0.2153], ["Si", 0.3333, 0.6667, 0.2153], ["Si", 0.3333, 0.1667, 0.2153], ["Si", 0.5, 0.5, 0.2153], ["Si", 0.6667, 0.8333, 0.2153], ["Si", 0.5, 1.0, 0.2153], ["Si", 0.6667, 0.3333, 0.2153], ["Si", 0.8333, 0.6667, 0.2153], ["Si", 0.8333, 0.1667, 0.2153], ["C", 0.1667, 0.6667, 0.2288], ["C", 0.3333, 0.0, 0.2288], ["C", 0.1667, 0.1667, 0.2288], ["C", 0.3333, 0.5, 0.2288], ["C", 0.5, 0.8333, 0.2288], ["C", 0.5, 0.3333, 0.2288], ["C", 0.6667, 0.6667, 0.2288], ["C", 0.8333, 0.0, 0.2288], ["C", 0.6667, 0.1667, 0.2288], ["C", 0.8333, 0.5, 0.2288], ["C", 0.0, 0.8333, 0.2288], ["C", 0.0, 0.3333, 0.2288], ["H", 0.1667, 0.6667, 0.2517], ["H", 0.3333, 0.0, 0.2517], ["H", 0.1667, 0.1667, 0.2517], ["H", 0.3333, 0.5, 0.2517], ["H", 0.5, 0.8333, 0.2517], ["H", 0.5, 0.3333, 0.2517], ["H", 0.6667, 0.6667, 0.2517], ["H", 0.8333, 0.0, 0.2517], ["H", 0.6667, 0.1667, 0.2517], ["H", 0.8333, 0.5, 0.2517], ["H", 0.0, 0.8333, 0.2517], ["H", 0.0, 0.3333, 0.2517], ["Sc", 0.0569, 0.3775, 0.8019], ["O", 0.0143, 0.6029, 0.7712], ["Si", 0.9818, 0.6083, 0.6957], ["Si", 0.8356, 0.0671, 0.7672], ["O", 0.6793, 0.2114, 0.8943], ["O", 0.5012, 0.1143, 0.7626], ["Sc", 0.205, 0.2761, 0.691], ["Sc", 0.9341, 0.8048, 0.8291], ["Sc", 0.8589, 0.0312, 0.6966], ["O", 0.739, 0.3831, 0.7762], ["O", 0.0213, 0.6794, 0.9167], ["O", 0.0052, 0.5051, 0.8751], ["O", 0.2186, 0.4651, 0.668], ["N", 0.145, 0.7048, 0.7146], ["O", 0.3766, 0.2605, 0.6805], ["O", 0.0102, 0.0244, 0.9653], ["Si", 0.9362, 0.6083, 0.887], ["O", 0.6556, 0.5405, 0.6732], ["O", 0.9679, 0.6687, 0.666], ["O", 0.5137, 0.4938, 0.9658], ["O", 0.0023, 0.1918, 0.6743], ["O", 0.6517, 0.3791, 0.6168], ["O", 0.1567, 0.3333, 0.6189], ["O", 0.4994, 0.3354, 0.9077], ["O", 0.2402, 0.5665, 0.8234], ["O", 0.6043, 0.9853, 0.84], ["Si", 0.0408, 0.7067, 0.7434], ["O", 0.0975, 0.8752, 0.7523], ["Sc", 0.6385, 0.5262, 0.9337], ["O", 0.893, 0.625, 0.7236], ["O", 0.9713, 0.9733, 0.621], ["Si", 0.8235, 0.8427, 0.6358], ["O", 0.114, 0.9765, 0.8129], ["Si", 0.427, 0.9139, 0.8326], ["O", 0.7132, 0.9776, 0.7913], ["Si", 0.6245, 0.335, 0.8882], ["Sc", 0.6786, 0.1767, 0.9434], ["O", 0.5501, 0.8875, 0.9211], ["Sc", 0.0121, 0.3314, 0.6451], ["O", 0.9096, 0.4454, 0.818], ["Si", 0.1548, 0.1673, 0.9518], ["O", 0.1719, 0.2811, 0.8005], ["O", 0.5682, 0.6555, 0.9212], ["Sc", 0.4132, 0.6224, 0.7326], ["N", 0.3041, 0.1595, 0.963], ["Sc", 0.2982, 0.0441, 0.788], ["O", 0.999, 0.5207, 0.9637], ["O", 0.3959, 0.047, 0.8297], ["O", 0.9793, 0.7311, 0.8629], ["Sc", 0.8576, 0.3281, 0.8547], ["N", 0.7898, 0.8416, 0.6708], ["O", 0.2358, 0.1418, 0.7584], ["Sc", 0.5133, 0.9766, 0.8897], ["Sc", 0.2231, 0.5922, 0.8662], ["Sc", 0.5677, 0.042, 0.7254], ["N", 0.6459, 0.2821, 0.7209], ["Sc", 0.7907, 0.5019, 0.6472], ["O", 0.3235, 0.4094, 0.723], ["Si", 0.009, 0.67, 0.9511], ["O", 0.5017, 0.0237, 0.9652], ["O", 0.2842, 0.4804, 0.8839], ["N", 0.7612, 0.5004, 0.8934], ["O", 0.4162, 0.2536, 0.8038], ["O", 0.4319, 0.8176, 0.7202], ["Sc", 0.4491, 0.1425, 0.6537], ["Si", 0.3815, 0.6665, 0.8032], ["Si", 0.6806, 0.9007, 0.8222], ["O", 0.597, 0.65, 0.7147], ["O", 0.8264, 0.1695, 0.9642], ["Si", 0.7432, 0.2838, 0.6931], ["O", 0.5188, 0.3809, 0.7521], ["Si", 0.603, 0.2905, 0.7556], ["O", 0.8474, 0.1819, 0.6207], ["O", 0.3574, 0.8171, 0.8607], ["O", 0.7271, 0.1248, 0.6912], ["Si", 0.0779, 0.0209, 0.7469], ["O", 0.376, 0.827, 0.8022], ["N", 0.3662, 0.5738, 0.7736], ["O", 0.3841, 0.6873, 0.9618], ["O", 0.3346, 0.1649, 0.6214], ["O", 0.1622, 0.3149, 0.9651], ["N", 0.1532, 0.8188, 0.9633], ["O", 0.6844, 0.8348, 0.6188], ["O", 0.7477, 0.0205, 0.7368], ["Si", 0.5364, 0.7572, 0.9421], ["O", 0.6608, 0.2944, 0.6648], ["Si", 0.3357, 0.6227, 0.6558], ["O", 0.3821, 0.0239, 0.9044], ["Sc", 0.3183, 0.9956, 0.9438], ["O", 0.9736, 0.254, 0.839], ["O", 0.5782, 0.295, 0.8536], ["Si", 0.4163, 0.2151, 0.8381], ["O", 0.9417, 0.9962, 0.7662], ["O", 0.669, 0.8355, 0.9652], ["O", 0.8496, 0.6577, 0.9623], ["O", 0.8258, 0.9157, 0.8357], ["O", 0.9096, 0.4275, 0.6886], ["Sc", 0.0993, 0.1465, 0.8328], ["Sc", 0.304, 0.3141, 0.8944], ["O", 0.4975, 0.6629, 0.6645], ["Si", 0.311, 0.8203, 0.6984], ["O", 0.9236, 0.2385, 0.7723], ["Sc", 0.5246, 0.4048, 0.7076], ["O", 0.3885, 0.9943, 0.6926], ["O", 0.6708, 0.3366, 0.963], ["O", 0.9704, 0.4863, 0.6216], ["O", 0.3002, 0.7437, 0.668], ["O", 0.5427, 0.7349, 0.8192], ["O", 0.8218, 0.6918, 0.6207], ["N", 0.283, 0.216, 0.8556], ["O", 0.4878, 0.0227, 0.6228], ["Sc", 0.3403, 0.3596, 0.773], ["O", 0.0564, 0.0647, 0.7151], ["Si", 0.6419, 0.6828, 0.6811], ["Si", 0.866, 0.5211, 0.7925], ["O", 0.1468, 0.1697, 0.9177], ["O", 0.3325, 0.6451, 0.6212], ["O", 0.833, 0.6445, 0.802]]}, "structure_after_r2scan": {"lattice_angstrom": [[9.228, 5.328, 0.0], [-9.228, 5.328, 0.0], [0.0, 0.0, 46.769]], "sites_fractional": [["Si", 0.9921, 0.492, 0.5877], ["Si", 0.1664, 0.833, 0.5796], ["Si", 0.9948, 0.9991, 0.5866], ["Si", 0.1605, 0.3287, 0.5858], ["Si", 0.3348, 0.6637, 0.5887], ["Si", 0.3273, 0.1661, 0.5868], ["Si", 0.4966, 0.4969, 0.5784], ["Si", 0.6663, 0.8362, 0.5855], ["Si", 0.4996, 0.0049, 0.5891], ["Si", 0.6613, 0.3337, 0.5854], ["Si", 0.8304, 0.6661, 0.5855], ["Si", 0.8338, 0.1683, 0.5876], ["C", 0.1653, 0.663, 0.5749], ["C", 0.3322, 0.0006, 0.5728], ["C", 0.1615, 0.1626, 0.5728], ["C", 0.3303, 0.4988, 0.5725], ["C", 0.4972, 0.8339, 0.5748], ["C", 0.4942, 0.3298, 0.5711], ["C", 0.6646, 0.6664, 0.572], ["C", 0.8315, 0.0002, 0.5722], ["C", 0.6652, 0.1676, 0.5734], ["C", 0.831, 0.5011, 0.5729], ["C", 0.9978, 0.8324, 0.5726], ["C", 0.998, 0.3336, 0.5718], ["Si", 0.1667, 0.6655, 0.5324], ["Si", 0.3336, 0.0005, 0.532], ["Si", 0.1648, 0.1653, 0.5325], ["Si", 0.3325, 0.4999, 0.5316], ["Si", 0.4998, 0.8343, 0.5333], ["Si", 0.4986, 0.3321, 0.5311], ["Si", 0.6665, 0.6665, 0.5312], ["Si", 0.8334, 0.0014, 0.5324], ["Si", 0.6671, 0.1665, 0.533], ["Si", 0.8331, 0.4996, 0.5324], ["Si", 0.9997, 0.8334, 0.5315], ["Si", 0.9986, 0.3327, 0.5324], ["C", 0.1667, 0.5, 0.5188], ["C", 0.3333, 0.8333, 0.5188], ["C", 0.1667, 1.0, 0.5188], ["C", 0.3333, 0.3333, 0.5188], ["C", 0.5, 0.6667, 0.5188], ["C", 0.5, 0.1667, 0.5188], ["C", 0.6667, 0.5, 0.5188], ["C", 0.8333, 0.8333, 0.5188], ["C", 0.6667, 1.0, 0.5188], ["C", 0.8333, 0.3333, 0.5188], ["C", 0.0, 0.6667, 0.5188], ["C", 0.0, 0.1667, 0.5188], ["Si", 0.1667, 0.5, 0.4783], ["Si", 0.3333, 0.8333, 0.4783], ["Si", 0.1667, 1.0, 0.4783], ["Si", 0.3333, 0.3333, 0.4783], ["Si", 0.5, 0.6667, 0.4783], ["Si", 0.5, 0.1667, 0.4783], ["Si", 0.6667, 0.5, 0.4783], ["Si", 0.8333, 0.8333, 0.4783], ["Si", 0.6667, 1.0, 0.4783], ["Si", 0.8333, 0.3333, 0.4783], ["Si", 0.0, 0.6667, 0.4783], ["Si", 0.0, 0.1667, 0.4783], ["C", 0.1667, 0.6667, 0.4648], ["C", 0.3333, 0.0, 0.4648], ["C", 0.1667, 0.1667, 0.4648], ["C", 0.3333, 0.5, 0.4648], ["C", 0.5, 0.8333, 0.4648], ["C", 0.5, 0.3333, 0.4648], ["C", 0.6667, 0.6667, 0.4648], ["C", 0.8333, 0.0, 0.4648], ["C", 0.6667, 0.1667, 0.4648], ["C", 0.8333, 0.5, 0.4648], ["C", 0.0, 0.8333, 0.4648], ["C", 0.0, 0.3333, 0.4648], ["Si", 0.1667, 0.6667, 0.4244], ["Si", 0.3333, 0.0, 0.4244], ["Si", 0.1667, 0.1667, 0.4244], ["Si", 0.3333, 0.5, 0.4244], ["Si", 0.5, 0.8333, 0.4244], ["Si", 0.5, 0.3333, 0.4244], ["Si", 0.6667, 0.6667, 0.4244], ["Si", 0.8333, 0.0, 0.4244], ["Si", 0.6667, 0.1667, 0.4244], ["Si", 0.8333, 0.5, 0.4244], ["Si", 0.0, 0.8333, 0.4244], ["Si", 0.0, 0.3333, 0.4244], ["C", 1.0, 0.5, 0.4111], ["C", 0.1667, 0.8333, 0.4111], ["C", 0.0, 0.0, 0.4111], ["C", 0.1667, 0.3333, 0.4111], ["C", 0.3333, 0.6667, 0.4111], ["C", 0.3333, 0.1667, 0.4111], ["C", 0.5, 0.5, 0.4111], ["C", 0.6667, 0.8333, 0.4111], ["C", 0.5, 1.0, 0.4111], ["C", 0.6667, 0.3333, 0.4111], ["C", 0.8333, 0.6667, 0.4111], ["C", 0.8333, 0.1667, 0.4111], ["Si", 1.0, 0.5, 0.3706], ["Si", 0.1667, 0.8333, 0.3706], ["Si", 0.0, 0.0, 0.3706], ["Si", 0.1667, 0.3333, 0.3706], ["Si", 0.3333, 0.6667, 0.3706], ["Si", 0.3333, 0.1667, 0.3706], ["Si", 0.5, 0.5, 0.3706], ["Si", 0.6667, 0.8333, 0.3706], ["Si", 0.5, 1.0, 0.3706], ["Si", 0.6667, 0.3333, 0.3706], ["Si", 0.8333, 0.6667, 0.3706], ["Si", 0.8333, 0.1667, 0.3706], ["C", 0.1667, 0.6667, 0.3571], ["C", 0.3333, 0.0, 0.3571], ["C", 0.1667, 0.1667, 0.3571], ["C", 0.3333, 0.5, 0.3571], ["C", 0.5, 0.8333, 0.3571], ["C", 0.5, 0.3333, 0.3571], ["C", 0.6667, 0.6667, 0.3571], ["C", 0.8333, 0.0, 0.3571], ["C", 0.6667, 0.1667, 0.3571], ["C", 0.8333, 0.5, 0.3571], ["C", 0.0, 0.8333, 0.3571], ["C", 0.0, 0.3333, 0.3571], ["H", 0.1667, 0.6667, 0.3342], ["H", 0.3333, 0.0, 0.3342], ["H", 0.1667, 0.1667, 0.3342], ["H", 0.3333, 0.5, 0.3342], ["H", 0.5, 0.8333, 0.3342], ["H", 0.5, 0.3333, 0.3342], ["H", 0.6667, 0.6667, 0.3342], ["H", 0.8333, 0.0, 0.3342], ["H", 0.6667, 0.1667, 0.3342], ["H", 0.8333, 0.5, 0.3342], ["H", 0.0, 0.8333, 0.3342], ["H", 0.0, 0.3333, 0.3342], ["Si", 0.0035, 0.5017, 0.9997], ["Si", 0.168, 0.8323, 0.0004], ["Si", 0.002, 0.0027, 0.0009], ["Si", 0.1685, 0.3324, 0.0002], ["Si", 0.3469, 0.6713, 0.9974], ["Si", 0.3309, 0.1667, 0.9999], ["Si", 0.5036, 0.4965, 0.0001], ["Si", 0.6716, 0.8355, 0.0011], ["Si", 0.5016, 0.0041, 0.0013], ["Si", 0.6682, 0.3338, 0.9991], ["Si", 0.8362, 0.6662, 0.9997], ["Si", 0.8346, 0.1665, 0.9998], ["C", 0.1741, 0.6663, 0.0125], ["C", 0.3333, 1.0, 0.0137], ["C", 0.1673, 0.1678, 0.015], ["C", 0.3367, 0.5012, 0.0121], ["C", 0.5042, 0.8369, 0.0133], ["C", 0.5014, 0.3305, 0.0135], ["C", 0.6701, 0.6666, 0.0132], ["C", 0.8357, 0.0015, 0.0138], ["C", 0.6694, 0.1689, 0.0137], ["C", 0.8353, 0.5003, 0.0131], ["C", 0.0002, 0.8333, 0.0133], ["C", 0.0019, 0.3347, 0.0125], ["Si", 0.1689, 0.6664, 0.0532], ["Si", 0.333, 0.0, 0.0538], ["Si", 0.167, 0.167, 0.0542], ["Si", 0.3336, 0.5003, 0.0531], ["Si", 0.5001, 0.8337, 0.0536], ["Si", 0.5001, 0.3323, 0.0536], ["Si", 0.6678, 0.6665, 0.0536], ["Si", 0.8337, 0.0005, 0.0539], ["Si", 0.6671, 0.1673, 0.0538], ["Si", 0.8332, 0.4998, 0.0535], ["Si", 0.9996, 0.8332, 0.0537], ["Si", 0.0002, 0.3337, 0.0534], ["C", 0.1667, 0.5, 0.0672], ["C", 0.3333, 0.8333, 0.0672], ["C", 0.1667, 1.0, 0.0672], ["C", 0.3333, 0.3333, 0.0672], ["C", 0.5, 0.6667, 0.0672], ["C", 0.5, 0.1667, 0.0672], ["C", 0.6667, 0.5, 0.0672], ["C", 0.8333, 0.8333, 0.0672], ["C", 0.6667, 1.0, 0.0672], ["C", 0.8333, 0.3333, 0.0672], ["C", 0.0, 0.6667, 0.0672], ["C", 0.0, 0.1667, 0.0672], ["Si", 0.1667, 0.5, 0.1077], ["Si", 0.3333, 0.8333, 0.1077], ["Si", 0.1667, 1.0, 0.1077], ["Si", 0.3333, 0.3333, 0.1077], ["Si", 0.5, 0.6667, 0.1077], ["Si", 0.5, 0.1667, 0.1077], ["Si", 0.6667, 0.5, 0.1077], ["Si", 0.8333, 0.8333, 0.1077], ["Si", 0.6667, 1.0, 0.1077], ["Si", 0.8333, 0.3333, 0.1077], ["Si", 0.0, 0.6667, 0.1077], ["Si", 0.0, 0.1667, 0.1077], ["C", 0.1667, 0.6667, 0.1212], ["C", 0.3333, 0.0, 0.1212], ["C", 0.1667, 0.1667, 0.1212], ["C", 0.3333, 0.5, 0.1212], ["C", 0.5, 0.8333, 0.1212], ["C", 0.5, 0.3333, 0.1212], ["C", 0.6667, 0.6667, 0.1212], ["C", 0.8333, 0.0, 0.1212], ["C", 0.6667, 0.1667, 0.1212], ["C", 0.8333, 0.5, 0.1212], ["C", 0.0, 0.8333, 0.1212], ["C", 0.0, 0.3333, 0.1212], ["Si", 0.1667, 0.6667, 0.1615], ["Si", 0.3333, 0.0, 0.1615], ["Si", 0.1667, 0.1667, 0.1615], ["Si", 0.3333, 0.5, 0.1615], ["Si", 0.5, 0.8333, 0.1615], ["Si", 0.5, 0.3333, 0.1615], ["Si", 0.6667, 0.6667, 0.1615], ["Si", 0.8333, 0.0, 0.1615], ["Si", 0.6667, 0.1667, 0.1615], ["Si", 0.8333, 0.5, 0.1615], ["Si", 0.0, 0.8333, 0.1615], ["Si", 0.0, 0.3333, 0.1615], ["C", 1.0, 0.5, 0.1749], ["C", 0.1667, 0.8333, 0.1749], ["C", 0.0, 0.0, 0.1749], ["C", 0.1667, 0.3333, 0.1749], ["C", 0.3333, 0.6667, 0.1749], ["C", 0.3333, 0.1667, 0.1749], ["C", 0.5, 0.5, 0.1749], ["C", 0.6667, 0.8333, 0.1749], ["C", 0.5, 1.0, 0.1749], ["C", 0.6667, 0.3333, 0.1749], ["C", 0.8333, 0.6667, 0.1749], ["C", 0.8333, 0.1667, 0.1749], ["Si", 1.0, 0.5, 0.2153], ["Si", 0.1667, 0.8333, 0.2153], ["Si", 0.0, 0.0, 0.2153], ["Si", 0.1667, 0.3333, 0.2153], ["Si", 0.3333, 0.6667, 0.2153], ["Si", 0.3333, 0.1667, 0.2153], ["Si", 0.5, 0.5, 0.2153], ["Si", 0.6667, 0.8333, 0.2153], ["Si", 0.5, 1.0, 0.2153], ["Si", 0.6667, 0.3333, 0.2153], ["Si", 0.8333, 0.6667, 0.2153], ["Si", 0.8333, 0.1667, 0.2153], ["C", 0.1667, 0.6667, 0.2288], ["C", 0.3333, 0.0, 0.2288], ["C", 0.1667, 0.1667, 0.2288], ["C", 0.3333, 0.5, 0.2288], ["C", 0.5, 0.8333, 0.2288], ["C", 0.5, 0.3333, 0.2288], ["C", 0.6667, 0.6667, 0.2288], ["C", 0.8333, 0.0, 0.2288], ["C", 0.6667, 0.1667, 0.2288], ["C", 0.8333, 0.5, 0.2288], ["C", 0.0, 0.8333, 0.2288], ["C", 0.0, 0.3333, 0.2288], ["H", 0.1667, 0.6667, 0.2517], ["H", 0.3333, 0.0, 0.2517], ["H", 0.1667, 0.1667, 0.2517], ["H", 0.3333, 0.5, 0.2517], ["H", 0.5, 0.8333, 0.2517], ["H", 0.5, 0.3333, 0.2517], ["H", 0.6667, 0.6667, 0.2517], ["H", 0.8333, 0.0, 0.2517], ["H", 0.6667, 0.1667, 0.2517], ["H", 0.8333, 0.5, 0.2517], ["H", 0.0, 0.8333, 0.2517], ["H", 0.0, 0.3333, 0.2517], ["Sc", 0.0689, 0.356, 0.8049], ["O", 0.026, 0.5821, 0.7755], ["Si", 0.9934, 0.562, 0.7007], ["Si", 0.8478, 0.0449, 0.7686], ["O", 0.6953, 0.2082, 0.8946], ["O", 0.5181, 0.095, 0.765], ["Sc", 0.2189, 0.2553, 0.6908], ["Sc", 0.9477, 0.7829, 0.8289], ["Sc", 0.8688, 0.0141, 0.6978], ["O", 0.7518, 0.3576, 0.778], ["O", 0.0292, 0.6782, 0.9173], ["O", 0.0204, 0.4917, 0.8785], ["O", 0.2246, 0.4523, 0.669], ["N", 0.1541, 0.666, 0.7197], ["O", 0.3977, 0.2472, 0.6801], ["O", 0.0102, 0.0223, 0.9661], ["Si", 0.9498, 0.5977, 0.8877], ["O", 0.6626, 0.5216, 0.672], ["O", 0.9771, 0.6199, 0.6708], ["O", 0.5201, 0.4925, 0.9662], ["O", 0.0144, 0.1735, 0.6746], ["O", 0.6421, 0.3519, 0.6189], ["O", 0.1602, 0.328, 0.6195], ["O", 0.5126, 0.33, 0.9084], ["O", 0.2563, 0.5451, 0.8255], ["O", 0.6227, 0.9669, 0.8412], ["Si", 0.0462, 0.6765, 0.7465], ["O", 0.0963, 0.8452, 0.7531], ["Sc", 0.6442, 0.5243, 0.9342], ["O", 0.8994, 0.5847, 0.7269], ["O", 0.9721, 0.9671, 0.6214], ["Si", 0.8247, 0.8352, 0.6361], ["O", 0.1314, 0.9525, 0.8138], ["Si", 0.4449, 0.894, 0.834], ["O", 0.7221, 0.9483, 0.7918], ["Si", 0.6375, 0.3307, 0.8883], ["Sc", 0.6768, 0.1677, 0.9436], ["O", 0.5658, 0.8972, 0.9233], ["Sc", 0.0164, 0.3161, 0.6469], ["O", 0.9186, 0.4207, 0.8212], ["Si", 0.1551, 0.163, 0.9524], ["O", 0.1834, 0.259, 0.8022], ["O", 0.5768, 0.658, 0.9221], ["Sc", 0.4278, 0.5938, 0.7347], ["N", 0.304, 0.1555, 0.9638], ["Sc", 0.3138, 0.0198, 0.7894], ["O", 0.0025, 0.521, 0.9645], ["O", 0.414, 0.0279, 0.8317], ["O", 0.9993, 0.7168, 0.8627], ["Sc", 0.8759, 0.3107, 0.8587], ["N", 0.7962, 0.8231, 0.6713], ["O", 0.247, 0.1142, 0.7601], ["Sc", 0.5263, 0.9728, 0.8901], ["Sc", 0.2382, 0.5753, 0.8681], ["Sc", 0.5707, 0.0169, 0.7274], ["N", 0.656, 0.2596, 0.7219], ["Sc", 0.8075, 0.4994, 0.6467], ["O", 0.3358, 0.382, 0.7234], ["Si", 0.0127, 0.6692, 0.9516], ["O", 0.4984, 0.0218, 0.9661], ["O", 0.2991, 0.4648, 0.8862], ["N", 0.7741, 0.495, 0.8941], ["O", 0.4247, 0.2295, 0.8053], ["O", 0.4463, 0.7844, 0.7238], ["Sc", 0.4901, 0.1842, 0.6468], ["Si", 0.3987, 0.644, 0.8054], ["Si", 0.6963, 0.88, 0.8234], ["O", 0.6097, 0.6246, 0.7147], ["O", 0.8238, 0.1647, 0.9651], ["Si", 0.7593, 0.2603, 0.6951], ["O", 0.5321, 0.359, 0.7535], ["Si", 0.6173, 0.2692, 0.7569], ["O", 0.8501, 0.1745, 0.6214], ["O", 0.3752, 0.8013, 0.8627], ["O", 0.7279, 0.0959, 0.6919], ["Si", 0.0886, 0.9973, 0.7481], ["O", 0.392, 0.8042, 0.804], ["N", 0.3876, 0.5497, 0.7762], ["O", 0.391, 0.6887, 0.9623], ["O", 0.3372, 0.1724, 0.6206], ["O", 0.1623, 0.3106, 0.9654], ["N", 0.1553, 0.8183, 0.9642], ["O", 0.6856, 0.8284, 0.6197], ["O", 0.7659, 0.0046, 0.7379], ["Si", 0.5451, 0.7594, 0.943], ["O", 0.7042, 0.2984, 0.6659], ["Si", 0.3419, 0.6115, 0.6572], ["O", 0.4013, 0.0266, 0.9055], ["Sc", 0.3181, 0.9933, 0.9439], ["O", 0.9953, 0.2394, 0.8429], ["O", 0.5854, 0.2839, 0.8545], ["Si", 0.4245, 0.1925, 0.8395], ["O", 0.9568, 0.9772, 0.7683], ["O", 0.6749, 0.8339, 0.9664], ["O", 0.8531, 0.6567, 0.9627], ["O", 0.8454, 0.9004, 0.8364], ["O", 0.935, 0.3852, 0.6968], ["Sc", 0.1066, 0.1193, 0.8337], ["Sc", 0.3121, 0.2938, 0.895], ["O", 0.5027, 0.6424, 0.6648], ["Si", 0.3182, 0.7903, 0.7046], ["O", 0.9318, 0.2138, 0.7762], ["Sc", 0.5402, 0.3858, 0.709], ["O", 0.3823, 0.962, 0.7056], ["O", 0.6723, 0.3307, 0.9636], ["O", 0.9728, 0.478, 0.622], ["O", 0.3151, 0.7327, 0.6724], ["O", 0.5578, 0.7133, 0.8223], ["O", 0.827, 0.6853, 0.6211], ["N", 0.2878, 0.1873, 0.857], ["O", 0.4916, 0.0235, 0.6228], ["Sc", 0.3513, 0.3316, 0.7753], ["O", 0.067, 0.0467, 0.7166], ["Si", 0.6481, 0.6618, 0.6809], ["Si", 0.8737, 0.4938, 0.7955], ["O", 0.1485, 0.1587, 0.9182], ["O", 0.3349, 0.6423, 0.6228], ["O", 0.8344, 0.6129, 0.8048]]}, "definitions": "The barrier for holes is the channel's valence edge less the insulator's, and that for electrons is the insulator's conduction edge less the channel's. By our own rule, the glass's valence edge passes over one filled level for every 20 anions, which in oxides usually puts it 0.2 to 0.7 eV under the highest, and with nitrogen can put it further. Its conduction edge passes over up to as many empty levels that are spread over fewer than ten atoms.", "run_times": ["r²SCAN and HSE06 on the channel's crystal (8 atoms): 8 s on 16 vCPUs (Intel Xeon).", "melt, quench and vibrations of the glass with PET-MAD, 6 runs (112 atoms): 2,454 to 2,756 s each on 4 vCPUs (AMD EPYC).", "r²SCAN relaxation of the glass in the DFT code, 6 runs (112 atoms): 258 to 457 s each on 16 vCPUs (Intel Xeon).", "levels of the glass in the DFT code, once with HSE06 and twice with dielectric-dependent PBE0, 6 runs (112 atoms): 338 to 766 s each on 16 vCPUs (Intel Xeon).", "melt and quench of the insulator on the channel with PET-MAD, 10 runs (286 atoms): 580 to 1,514 s each on 16 vCPUs (AMD EPYC, Intel Xeon).", "r²SCAN relaxation of the stack in the DFT code, 10 runs (382 atoms): 245 to 644 s each on 16 vCPUs (Intel Xeon)."]}